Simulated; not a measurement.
{"formula": "Ba3GeO", "space_group": "I4/mcm", "property": "surface energy and band edges", "of": {"face": "(0 0 1)", "termination": "half a plane of Ba2O, with BaGe at 2.69 Å beneath it as cut"}, "method": {"name": "r²SCAN+rVV10 on a slab, with HSE06 for the band edges that are marked so", "program": "dft", "known_error": "In our tests on ten faces, ionisation energies were on average 0.4 eV off in HSE06 and 0.8 in r²SCAN, and up to 1.1 and 1.7 too low (MgO), and seven faces' affinities 0.3 and 0.4 eV off on average, and up to 0.9 and 1.2; the surface energy is untested."}, "notes": ["The band edges given are the crystal's own.", "The surface stress is rough: in our test on one face of a metal, it went from 0.8 to 1.9 N/m with the mesh and the thickness.", "The cut leaves half of one plane on each side, and a face that ends in a whole plane can have very different values.", "The cut breaks 10.6 Ba–O (2.69 to 2.72 Å) and 7.1 Ba–Ge (3.42 Å) bonds per nm², besides 7.1 Ba–Ge (4.18 Å) contacts, for the two new faces together.", "The slab is bare and stoichiometric. A learned potential (PET-OMat) chose its cut and starting positions, from which r²SCAN+rVV10 relaxed it, with its middle held. A reconstruction may have been missed."], "caution": "Some of these results are doubtful; see the notes after them.", "structure": {"cell": {"a": 7.524, "c": 10.747}, "sites": [["Ba", "4a", 0, 0, 0.25], ["Ba", "8h", 0.1987, 0.6987, 0], ["Ge", "4b", 0, 0.5, 0.25], ["O", "4c", 0, 0, 0]], "relaxed_in": "r²SCAN+rVV10", "starting_structure": "a calculated one from the Open Quantum Materials Database", "slab": {"atoms": 40, "thickness_A": 21.5, "surface_cell": {"a": 7.52, "b": 7.52, "gamma": 90.0}}}, "values": {"surface_energy_J_per_m2": 0.77, "ionisation_energy_eV": 2.16, "electron_affinity_eV": 1.99, "ionisation_energy_hse06_eV": 2.01, "electron_affinity_hse06_eV": 1.7, "work_function_eV": 2.35, "gap_at_face_eV": 0.0, "tensile_surface_stress_averaged_over_directions_N_per_m": 0.5, "outer_atoms_move_out_from_slab_middle_A": {"Ba": 0.0, "O": -0.29}}, "ground_state": {"method": "r²SCAN+rVV10", "program": "dft", "energy_above_hull_meV_per_atom": 9, "magnetic_order": "none"}, "notes_on_the_results": {"notes": ["Those differ slightly, which adds to the error of any difference between the runs, and can by itself fail a check.", "Relaxing moves Ba atoms by up to 1.7 Å, so the values are of a face that has rearranged, and may no longer end as it was cut.", "The face has states of its own at the Fermi level. Moments or a larger reconstruction could open a gap and lower the energy.", "In the slab's middle the Fermi level lies 0.2 eV under the crystal's gap. In a thick crystal, charge would pass between the face and the inside and bend the bands, so the ionisation energy and the affinity may be too low by about as much.", "HSE06 was run on a mesh that is coarse for a slab with no gap, so its band edges are less sure.", "The surface stress isn't converged with thickness: a thinner slab gives 0.8 N/m.", "Another cut of this face, which the learned potential puts about as low or lower, wasn't calculated to the end or failed a check.", "The remaining notes are on the crystal's structure and ground state.", "The crystal lies 9 meV per atom above another structure of this formula, one from the Materials Project in space group Pnma.", "In r²SCAN+rVV10, a gap as narrow as this crystal's is often half the real one, or less."]}, "run_times": {"this_property": ["The learned potential PET-OMat, first guess at the structure, which DFT may not use (10 atoms): 10 s on 4 vCPUs (AMD EPYC).", "The learned potential PET-OMat, screening and relaxations of candidate slabs, 3 runs (at most 128 atoms): from 45 s (1 face) to 7.2 min (12 faces) on 16 vCPUs, summing to 10 min.", "r²SCAN+rVV10 relaxation in a fixed cell, 8 runs (cell with vacuum): from 23 s (30 atoms, 9 k-points, 6 steps) to 2.6 min (80 atoms, 15 k-points, 4 steps) on 16 vCPUs (AMD EPYC), summing to 8.9 min.", "r²SCAN+rVV10 single point, 11 runs: from 16 s (30 atoms, 12 k-points, cell with vacuum) to 4.7 min (80 atoms, 40 k-points, cell with vacuum) on 16 vCPUs (AMD EPYC), summing to 12 min.", "r²SCAN+rVV10 single point, 3 runs: from 17 s (10 atoms, 112 k-points) to 38 s (30 atoms, 6 k-points, cell with vacuum) on 4 vCPUs (AMD EPYC), summing to 73 s.", "r²SCAN+rVV10 single point with band energies (50 atoms, 12 k-points, bands at 14 k-points, cell with vacuum): 58 s on 16 vCPUs (AMD EPYC).", "r²SCAN+rVV10 single point with band energies (10 atoms, 75 k-points, bands at 1 k-point): 9 s on 4 vCPUs (AMD EPYC).", "HSE06 single point with band energies, 2 runs (10 atoms, 75 k-points): 22 s (bands at 1 k-point) and 29 s (bands at 3 k-points) on 16 vCPUs (AMD EPYC).", "HSE06 single point, 2 runs (6 k-points, cell with vacuum): 84 s (30 atoms) and 7.5 min (60 atoms) on 16 vCPUs (AMD EPYC).", "r²SCAN+rVV10 single point, 2 runs (30 atoms, cell with vacuum): 50 s (9 k-points) and 4.0 min (64 k-points) on 16 vCPUs (AMD EPYC).", "HSE06 single point (30 atoms, 9 k-points, cell with vacuum): 21 min on 16 vCPUs (AMD EPYC).", "Together these used 18 vCPU-hours.", "These runs were for 4 cuts of its faces together."]}}